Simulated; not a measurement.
{"formula": "Rb4Th2(P2Se6)3", "space_group": "P-1", "property": "point defect", "of": {"defect": "Rb vacancy", "site": ["Rb", "2i", 0.296, 0.8296, 0.6522]}, "method": {"name": "r²SCAN+rVV10 supercell at one k-point, searched from several starting structures in PBEsol, corrected for its size, and set against HSE06's band edges", "program": "VASP 6.6.1, with our DFT code for the band edges and the permittivity, and pydefect 0.10.1 for the correction", "known_error": "This sort of defect wasn't checked systematically, but donors' levels deeper than 0.1 eV were 0.4 eV from measured ones on average, and anion vacancies' 0.6 eV, and localised holes were up to 0.8 eV too deep; formation energies were 0.5 eV off for Schottky and Frenkel pairs, nearly all in halides, and a like calculation of neutral oxygen vacancies was 0.8 eV off."}, "notes": ["Charges from +3 to −1 were calculated, in a supercell of 60 atoms whose images lie 10.3 Å apart. There, at one mean-value k-point, away from Γ, VASP relaxed ten defect structures with PBEsol, and then, with r²SCAN+rVV10, the best at each charge that the defect held. A relaxation stops, often at its first step in the second functional, once it is predicted to gain under 4 meV more in the first or 8 meV in the second, and that gain is counted. One that runs out of steps may have up to 50 meV left. The size correction (after Kumagai and Oba) uses a static permittivity of 9.2 to 11.9 by axis. Of three sites it is on the one that is lowest at a charge of +1, by 0.11 and 0.26 eV in PBEsol. Its other charges were started only there, and on another site its levels may differ. Of the eight sites that Rb has, only three were calculated.", "The remaining notes are on the crystal's structure and ground state.", "A measured crystal that otherwise matches it is reported with a distortion to a lower symmetry, which the calculated one lacks.", "The gap in r²SCAN+rVV10 is typically 20 to 30% too narrow, by our tests."], "caution": "Some of these results are doubtful; see the notes after them.", "structure": {"cell": {"a": 10.3, "b": 10.546, "c": 16.693, "alpha": 90.4, "beta": 107.74, "gamma": 91.85}, "sites": [["Rb", "2i", 0.0239, 0.2521, 0.0321], ["Rb", "2i", 0.2585, 0.3186, 0.3705], ["Rb", "2i", 0.296, 0.8296, 0.6522], ["Rb", "2i", 0.4541, 0.7394, 0.9597], ["Th", "2i", 0.1948, 0.7755, 0.2784], ["Th", "2i", 0.2266, 0.2813, 0.6705], ["P", "2i", 0.0444, 0.9579, 0.7739], ["P", "2i", 0.0704, 0.5764, 0.4906], ["P", "2i", 0.2154, 0.085, 0.8512], ["P", "2i", 0.2739, 0.5695, 0.1218], ["P", "2i", 0.4599, 0.4948, 0.2152], ["P", "2i", 0.4911, 0.9285, 0.4466], ["Se", "2i", 0.0053, 0.9419, 0.351], ["Se", "2i", 0.0126, 0.2454, 0.4858], ["Se", "2i", 0.0313, 0.5647, 0.3518], ["Se", "2i", 0.0996, 0.7644, 0.7789], ["Se", "2i", 0.1105, 0.2711, 0.8271], ["Se", "2i", 0.1139, 0.0019, 0.1673], ["Se", "2i", 0.1237, 0.5171, 0.1871], ["Se", "2i", 0.2448, 0.4886, 0.0001], ["Se", "2i", 0.2734, 0.0296, 0.9793], ["Se", "2i", 0.2725, 0.5155, 0.5657], ["Se", "2i", 0.2945, 0.1129, 0.5379], ["Se", "2i", 0.2959, 0.7768, 0.1279], ["Se", "2i", 0.3574, 0.4507, 0.8195], ["Se", "2i", 0.3692, 0.7668, 0.4687], ["Se", "2i", 0.3741, 0.0831, 0.7886], ["Se", "2i", 0.3789, 0.0112, 0.3269], ["Se", "2i", 0.4181, 0.2947, 0.2186], ["Se", "2i", 0.468, 0.6175, 0.3277]], "relaxed_in": "r²SCAN+rVV10", "starting_structure": "a measured one from the Crystallography Open Database"}, "values": {"host_band_gap_eV": 2.33, "stable_charges": [0, -1], "further_charges_may_be_stable": true, "transition_levels": [{"charges": "0/-1", "above_valence_band_eV": 0.61, "below_conduction_band_eV": 1.73, "kind": "hole localised at the defect"}], "formation_energy_with_fermi_level_at_valence_band_top_eV": {"0": 0.58, "-1": 1.19}, "formation_energy_with_fermi_level_in_mid_gap_eV": 0.02, "growth_for_these_energies": {"favours_the_defect": "most", "chemical_potentials_from_elements_at_0_K_eV": {"Rb": -3.18}, "in_equilibrium_with": ["solid ThP₂Se₆ (structure by analogy)", "solid P₂Se₇ (structure by analogy)", "solid P₂Se₃ (structure by analogy)"]}, "opposite_growth": {"chemical_potentials_from_elements_at_0_K_eV": {"Rb": -2.38}, "in_equilibrium_with": ["elemental P", "solid Rb₄P₂Se₆ (structure by analogy)", "solid Rb₂Th₇Se₁₅"], "adds_to_formation_energy_eV": 0.81}, "unpaired_electrons": {"0": 1, "-1": 0}, "capture_of_a_carrier": {"charge_before": 0, "captures": "electron", "zero_phonon_line_eV": 1.73, "relaxation_energy_eV": 0.57, "mean_phonon_energy_meV": 27, "huang_rhys_factor": 21.1, "classical_barrier_to_nonradiative_capture_eV": 0.59, "emission_peak_if_radiative_eV": 1.16, "emission_width_at_300_K_eV": 0.42}}, "ground_state": {"method": "r²SCAN+rVV10", "program": "our DFT code", "energy_above_hull_meV_per_atom": 0, "magnetic_order": "none"}, "notes_on_the_results": {"notes": ["Aligned by the mean electrostatic potential, HSE06's valence-band top lies 0.29 eV below r²SCAN+rVV10's, and its conduction-band bottom 0.26 eV above r²SCAN+rVV10's, whose gap is 1.78 eV with the supercell's settings. These values leave out spin–orbit coupling, which hardly changes the ground state's gap. Unless it is said below, a deep level stays put while those edges move, so its depth changes by that edge's shift.", "At the level (0/−1) the hole is localised on a pair of Se that were 3.66 Å apart. Its energy is taken from the orbital that it empties, in the distorted cell with that orbital filled, since r²SCAN would spread it out, and moves with the valence-band top from r²SCAN to HSE06. It isn't known whether the defect can turn positive, since no starting structure put a second hole into the first one's distortion.", "At a charge of −1, its 9 nearest Se (at first 3.37 to 3.98 Å away) move by up to 0.1 Å outwards and 0.2 Å inwards, and its 3 nearest P (at first 3.94 to 4.01 Å away) move about 0.05 Å inwards. At a charge of 0 the defect has the localised hole. It is shared by two Se, which close from 3.66 to 3.34 Å and hold 46% and 26% of its orbital.", "At a charge of 0 the defect can capture an electron from the conduction-band bottom, which frees 1.73 eV. The atoms then move, by 5.7 amu^½ Å in mass-weighted distance, and give 0.57 eV to phonons, so the emission peaks at 1.16 eV. Of that relaxation, 0.12 eV is the correction for the cell's size, mostly for the ions' polarisation beyond it. The motion and its forces are only those within the cell. By the forces that set off that motion, the phonons' mean energy is 27 meV, and so the Huang–Rhys factor is 21. That makes the band 0.29 eV wide at half its height in the cold, and 0.42 eV at 300 K. The two states' parabolas cross 0.59 eV up, which is the classical barrier to capture without light. Any error in HSE06's gap passes into these energies. Stiff modes rule the phonons' mean energy, so the Huang–Rhys factor is a lower bound. The electron is taken from its band's edge, though by this method it first traps itself in this crystal, by perhaps 0.33 eV, which would lower the zero-phonon line by as much. In our tests in GaN, this method's emission peaks were 0.15 to 0.9 eV too low.", "Much of the conduction-band bottom lies on Th, whose 5f levels r²SCAN+rVV10 misplaces, so the defect's levels are less sure than usual.", "By this method a hole also traps itself in the perfect crystal, by perhaps 0.20 eV, so no more than the rest of its depth binds it to the defect.", "With the Fermi level less than 1.14 eV below the conduction-band bottom its energy is below zero, so it would form until it had pushed the Fermi level back.", "The remaining notes are on the crystal's structure and ground state.", "The crystal's relaxation began in space group P1 with 60 atoms in the primitive cell, and ended within 0.03 Å of the higher symmetry of space group P-1."]}, "run_times": {"this_property": ["Our DFT code, r²SCAN single point (60 atoms, 9 k-points): 5 s on one H100 GPU.", "Our DFT code, r²SCAN single point (60 atoms, 24 k-points): 73 s on 16 vCPUs (Intel Xeon).", "Our DFT code, r²SCAN single point with band energies, 4 runs (60 atoms): from 32 s (12 k-points, bands at 4 k-points) to 3.4 min (9 k-points, bands at 15 k-points) on 16 vCPUs (AMD EPYC), summing to 7.5 min.", "Our DFT code, HSE06 single point with band energies (60 atoms, 4 k-points, bands at 3 k-points): 37 min on 32 vCPUs (AMD EPYC).", "Our DFT code, r²SCAN DFPT Γ-point phonons, permittivity and Born charges with their ground state (60 atoms, 12 k-points, further k-points of its own for the field's response): 35 s on one H100 GPU.", "pydefect, finite-size charge corrections, 23 runs: 2 to 4 s each on 4 vCPUs (AMD EPYC), summing to 61 s.", "Its runs, timed or not, include those on the perfect crystal, and any on an element, but not those behind its hull of competing phases."]}}